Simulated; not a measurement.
{"formula": "CsNbB2O6", "space_group": "Pmn2_1", "property": "the gap and the moments in HISS, a hybrid with two range separations", "method": {"name": "a middle-range hybrid, starting from the crystal as relaxed in r²SCAN", "program": "dft", "run_in": "HISS", "in_general": "HISS has exact exchange only at middle range (Lucero et al., 2012). Spin–orbit coupling and zero-point motion are left out. Allowing for those, in our tests it usually beat HSE06 in main-group semiconductors above 1.5 eV (tetrahedral ones mostly within 0.3), copper and silver halides, and wide-gap ionic crystals, though there it stays too narrow. Narrower gaps were too wide, and transition-metal oxides' by up to 3 eV. The DFT code gives the levels and the moments, and our own scripts find the band edges among them.", "caveats": ["The authors of HISS fitted its three parameters partly to the band gaps of a small set of solids, and this crystal may have been among them."]}, "notes": ["The DFT code calculated the crystal as relaxed in r²SCAN, with no atom moved, in HISS, which has exact exchange only at middle range, on PBE: at most 36%, where two electrons are 0.8 Å apart, and none where they meet or are far apart."], "structure": {"cell": {"a": 7.579, "b": 3.996, "c": 9.766}, "sites": [["Cs", "2a", 0, 0.0305, 0], ["Nb", "2a", 0, 0.3859, 0.3897], ["B", "4b", 0.1632, 0.5111, 0.678], ["O", "2a", 0, 0.5346, 0.7439], ["O", "2a", 0, 0.937, 0.3889], ["O", "4b", 0.1765, 0.4408, 0.5429], ["O", "4b", 0.191, 0.4346, 0.2551]], "relaxed_in": "r²SCAN", "starting_structure": "a measured one from the Crystallography Open Database"}, "values": {"band_gap_by_HISS_in_eV": 5.59, "excess_of_the_least_direct_gap_over_the_band_gap_by_HISS_in_eV": 0.32}, "notes_on_the_results": {"notes": ["Band gap (HISS): 5.59 eV, indirect, from the zone-boundary point k = (0, 0.5, 0) to Γ. The least direct gap is 5.91 eV, at Γ. r²SCAN's own gap is 3.81 eV, and its least direct gap is 4.00 eV. Here k is in the reciprocal axes of the conventional cell."]}, "run_times": {"this_calculation": ["HISS single point with band energies (20 atoms, 20 k-points, bands at 7 k-points): 78 s on 16 vCPUs (AMD EPYC)."]}}